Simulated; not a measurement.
{"formula": "K3Y3HfSe8", "space_group": "R-3m", "property": "electric field gradients and quadrupole couplings", "method": {"name": "r²SCAN+rVV10", "program": "dft", "known_error": "In our tests on 74 crystals, 83 quadrupole couplings of various elements lay typically 10% from the measured ones, and within 25% four times in five, though small ones can be far off."}, "notes": ["The gradients are for atoms at rest. Vzz is the tensor's principal value of largest size. A coupling is the size of eQVzz/h, for the isotope's tabulated quadrupole moment Q (Stone, IAEA, INDC(NDS)-0833, 2021). A site's number counts its element's sites in the structure's order.", "Spin–orbit coupling is left out, which can move the gradients at and beside Hf. In our tests it moved some heavy elements' by next to nothing, and Bi's in Bi₂Se₃ by over half.", "The remaining notes are on the crystal's structure and ground state.", "The gap in r²SCAN+rVV10 is typically 20 to 30% too narrow, by our tests.", "With spin–orbit coupling a gap in r²SCAN+rVV10 is usually too narrow, so it needn't be nearer the real one than the gap without."], "structure": {"cell": {"a": 8.162, "c": 23.056}, "sites": [["K", "9d", 0.5, 0, 0.5], ["Y", "9e", 0.5, 0, 0], ["Hf", "3a", 0, 0, 0], ["Se", "6c", 0, 0, 0.264], ["Se", "18h", 0.1582, 0.8418, 0.0665]], "relaxed_in": "r²SCAN+rVV10", "starting_structure": "a calculated one from the Alexandria database"}, "values": {"sites": {"K": {"Vzz_1e21_V_per_m2": -1.65, "asymmetry": 0.21, "Vzz_axis": "along c", "isotope": "39K", "quadrupole_coupling_size_MHz": 2.4, "highest_NQR_line_MHz": 1.21}, "Y": {"Vzz_1e21_V_per_m2": 1.72, "asymmetry": 0.27}, "Hf": {"Vzz_1e21_V_per_m2": 0.31, "asymmetry": 0.0, "isotope": "177Hf", "quadrupole_coupling_size_MHz": 25.5, "highest_NQR_line_MHz": 5.46}, "Se1": {"Vzz_1e21_V_per_m2": 1.85, "asymmetry": 0.0}, "Se2": {"Vzz_1e21_V_per_m2": 4.38, "asymmetry": 0.24}}}, "ground_state": {"method": "r²SCAN+rVV10", "program": "dft", "energy_above_hull_meV_per_atom": 12, "magnetic_order": "none"}, "run_times": {"this_property": ["r²SCAN+rVV10 single point with electric field gradients (15 atoms, 108 k-points): 46 s on 4 vCPUs (Intel Xeon)."]}}